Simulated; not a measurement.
{"material": "amorphous B₄₅Al₃₂Y₂₃ oxide", "nominal_atomic_percent": {"Al": 12.8, "B": 18.0, "O": 60.0, "Y": 9.2}, "how_its_cells_were_made": "The learned potential PET-MAD-S 1.6 cooled 6 melts of about 100 atoms (starting temperature 3600 to 4300 K) at 99 to 120 K/ps, with its pressure corrected to DFT's, to 45% of their starting temperature, and then to 300 K in a few ps. VASP, in r²SCAN+rVV10 without spin, then relaxed each glass's atoms and volume at 0 K. Springs kept the hot anions from pairing. So fast a quench leaves more disorder than a real glass has, and the composition may really crystallise or unmix.", "cell": "Number 6 of 6. One cell's values scatter about the glass's.", "atoms_in_the_cell": {"Al": 13, "B": 18, "O": 60, "Y": 9}, "structure": {"method": "A learned potential's quench, last relaxed in r²SCAN+rVV10 by our DFT code.", "cubic_cell_side_angstrom": 10.418, "positions_angstrom": {"Al": [[3.19, 8.28, 9.58], [4.72, 2.16, 7.8], [10.03, 8.16, 5.4], [7.36, 1.15, 9.17], [6.28, 4.9, 4.04], [7.11, 5.57, 1.58], [8.46, 8.65, 8.39], [8.45, 8.75, 2.59], [7.0, 9.92, 4.79], [4.4, 2.7, 3.09], [2.32, 0.58, 6.93], [9.29, 0.34, 6.99], [5.16, 1.77, 0.37]], "B": [[4.43, 1.04, 5.03], [5.73, 8.05, 8.02], [0.19, 2.23, 7.6], [2.34, 8.49, 1.69], [0.5, 7.31, 8.64], [9.92, 5.79, 4.21], [3.08, 7.48, 3.96], [10.28, 4.32, 0.43], [8.45, 3.95, 4.1], [8.19, 7.91, 0.47], [4.37, 4.88, 1.5], [3.03, 0.64, 9.66], [2.47, 6.35, 7.82], [2.52, 8.35, 6.01], [1.7, 2.31, 4.57], [8.07, 3.98, 9.67], [0.07, 2.15, 1.16], [6.01, 7.22, 5.69]], "O": [[3.09, 5.18, 8.08], [5.56, 6.18, 4.92], [8.15, 0.46, 5.68], [3.1, 7.85, 0.82], [3.07, 1.43, 8.48], [9.33, 2.27, 7.04], [1.26, 2.16, 3.28], [2.42, 6.82, 6.56], [2.21, 3.54, 4.94], [10.29, 8.39, 9.12], [9.63, 8.94, 3.84], [1.3, 9.36, 1.48], [1.94, 7.17, 8.85], [2.4, 9.87, 9.53], [9.96, 3.41, 1.49], [0.59, 0.85, 7.73], [0.06, 6.25, 3.11], [1.13, 4.83, 0.53], [10.37, 6.37, 7.9], [3.72, 1.27, 3.88], [1.27, 8.65, 5.31], [5.06, 3.72, 7.02], [8.06, 2.56, 10.0], [5.64, 2.35, 1.93], [0.98, 2.03, 0.15], [7.94, 7.48, 9.67], [6.73, 8.92, 7.98], [9.84, 4.36, 4.36], [9.33, 8.93, 6.81], [5.19, 3.58, 4.38], [2.63, 8.44, 3.05], [4.16, 5.17, 0.22], [3.61, 8.11, 5.07], [3.93, 1.31, 6.29], [8.88, 9.04, 0.87], [3.57, 1.07, 0.4], [9.89, 1.01, 1.64], [2.77, 9.3, 7.01], [4.83, 2.94, 9.48], [9.55, 6.47, 5.34], [9.42, 4.57, 9.86], [7.66, 4.42, 5.3], [0.88, 3.33, 7.91], [3.51, 3.91, 2.1], [7.73, 7.26, 1.67], [2.9, 6.14, 3.82], [5.46, 5.36, 2.25], [6.32, 1.44, 7.81], [6.45, 0.62, 0.14], [7.34, 10.0, 3.04], [8.16, 2.61, 3.84], [7.09, 4.73, 0.09], [5.74, 0.72, 4.95], [1.49, 1.2, 5.41], [5.73, 6.97, 7.06], [4.74, 7.89, 8.94], [7.66, 4.28, 8.27], [6.69, 8.26, 5.2], [8.69, 0.06, 8.73], [7.79, 4.87, 3.03]], "Y": [[3.69, 4.97, 5.72], [7.02, 2.4, 5.91], [5.57, 5.04, 8.81], [1.41, 4.52, 2.88], [7.71, 1.54, 1.97], [9.42, 4.7, 7.04], [1.1, 10.23, 3.53], [2.49, 3.63, 9.71], [0.2, 10.25, 10.21]]}}, "density": {"method": "The volume that VASP's r²SCAN+rVV10 gave after the learned potential's quench.", "known_error": "It was 4% from the measured density (root mean square) in 45 oxide glasses and dense films.", "g_per_cm3": 3.39}, "thermal_conductivity": {"method": "Calculated by the harmonic theory of Allen and Feldman, in r²SCAN+rVV10 without spin, by our plane-wave PAW DFT code. That relaxed the cell's atoms again at its volume, to 0.003 eV/Å, and found its force constants by perturbation theory, at 500 eV and Γ. They were interpolated to 4×4×4 wavevectors, with the long-ranged forces of the Born charges. A mode's diffusivity sums its couplings to the others by the heat flux, and we gave that sum's delta function a Gaussian's standard deviation of 1.5 meV, which is four spacings of the lower half of the modes. The modes have Bose–Einstein statistics, and the structure is frozen at every temperature. Anharmonicity, the long free paths of sound waves, any electrons' heat and a film's interfaces are left out.", "known_error": "It usually reads low, and it failed its check on films. For about 55 bulk oxide glasses at room temperature, it gave a median 0.8 of the measured value, and 0.65 to 1.1 for eight in ten. About a quarter of those were measured as diffusivities, which we multiplied by our own heat capacities. For 19 oxide and nitride films the median was 0.8 too, but that range was 0.5 to 1.6, and it predicted the changes between one laboratory's films no better than assuming none. In–Zn and In–Ga–Zn oxides read 0.45 to 0.75, and no oxide of Hf or Zr could be checked. Other temperatures are nearly unchecked, and the cold values can be much lower still, as Si₃N₄'s was at 100 K.", "at_300_k_w_per_m_k": 0.794, "along_x_y_and_z_at_300_k_w_per_m_k": [0.725, 0.724, 0.934], "by_temperature_w_per_m_k": {"100 K": 0.406, "150 K": 0.56, "200 K": 0.666, "250 K": 0.74, "300 K": 0.794, "400 K": 0.866, "500 K": 0.909, "600 K": 0.938}}, "dielectric_response": {"method": "Perturbation theory in r²SCAN+rVV10 by our DFT code, on a shifted 2×2×2 mesh, with the ions' part from the harmonic modes at Γ. One soft mode can dominate that part in a cell.", "known_error": "These weren't themselves checked against measurements. In 356 oxide cells both constants were a median 2% above those of a method in VASP, whose static constant erred by about 25% against measured oxides. That one was 1.6 to 1.8 times too high for five of nine films with much La or Zr, and only 0.4 to 0.6 of the four highest measured constants, those of Nb₂O₅, SrTa₂O₆, LaLuO₃ and a bismuth borate.", "electronic_dielectric_constant": 2.89, "static_dielectric_constant": 9.03, "mean_born_charges_e": {"Al": 2.78, "B": 2.21, "O": -1.82, "Y": 3.68}}, "run_times": ["r²SCAN+rVV10 relaxation, perturbation theory with a field and Allen–Feldman sums in our DFT code (100 atoms): 330 s on 16 vCPUs (AMD EPYC)."]}